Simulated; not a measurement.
{"formula": "LiPtAl2", "space_group": "Fm-3m", "property": "optical response and colour of a metal", "method": {"name": "r²SCAN", "program": "dft", "known_error": "In our tests on 21 metals, its reflectance near 633 nm missed the measured one by 4 percentage points in the median, but by 19 to 28 in copper, TiN and AuAl₂, and in an earlier test by 38 in VN."}, "notes": ["The spectrum is that of independent particles, without local fields or spin–orbit coupling. The free electrons' damping isn't calculated, but taken as 0.1 eV. The transitions between bands are smeared by 0.1 eV, and their lifetimes, which would smooth peaks and dips, are left out.", "A reflectance is a flat surface's at normal incidence, and the colour is that of its mirror reflection in daylight. They and ε are means over polarisations. The film is free-standing and has that mean ε, and the sunlight is AM1.5G. The sphere is far smaller than the wavelength, and a value for a range is a mean over photon energy. The dip is the lowest clear local minimum from 390 to 750 nm, and its place is only rough.", "The lowest plasmon is taken as the first energy at which ε₁ rises through zero with an ε₂ under 2, or under 5 if that zero is sharp. The strongest peak of energy loss can lie far higher."], "structure": {"cell": {"a": 6.047}, "sites": [["Li", "4a", 0, 0, 0], ["Pt", "4b", 0.5, 0.5, 0.5], ["Al", "8c", 0.25, 0.25, 0.25]], "relaxed_in": "r²SCAN", "starting_structure": "a measured one from the Crystallography Open Database"}, "values": {"unscreened_plasma_energy_of_free_electrons_eV": 7.14, "lowest_plasmon_eV": 2.28, "interband_onset_eV": null, "width_of_clear_window_above_plasmon_eV": 0.24, "reflectance_percent": {"450 nm": 23, "550 nm": 27, "633 nm": 82, "650 nm": 85}, "permittivity_at_633_nm": {"ε1": -5.4, "ε2": 1.5}, "dip_in_reflectance": {"wavelength_nm": 520, "reflectance_percent": 5}, "interband_ε2": {"0.5 eV": 30, "0.75 eV": 21, "1 eV": 8.6, "1.25 eV": 3.3, "1.5 eV": 1.8, "2 eV": 0.81, "3 eV": 6.1, "5 eV": 9.8}, "plasmonic_quality_−ε1/ε2_at_633_nm": 3.6, "colour_CIELAB": {"L*": 69, "a*": 48, "b*": 26, "C*": 55}, "sunlight_absorbed_by_an_opaque_piece_percent": 30, "daylight_through_a_10_nm_film_percent": 85, "absorption_of_a_small_sphere_in_water_um2_per_um3": {"400 to 700 nm": 29, "700 to 1350 nm": 2.3}, "mean_interband_ε2_from_800_to_2500_nm": 12}, "ground_state": {"method": "r²SCAN", "program": "dft", "energy_above_hull_meV_per_atom": 0, "magnetic_order": "none"}, "notes_on_the_results": {"notes": ["With the transitions between bands, the lowest plasmon lies at 2.28 eV, where the mean ε₁ rises through zero and ε₂, with the free electrons' part, is 1.1.", "Up to 8 eV, the mean ε₂ of the transitions between bands has a local peak of 15 at 4.1 eV. It is already over 1 at 0.3 eV, the lowest energy that is looked at, so no onset is given. But it falls under 1 higher up. Counting only energies below 5 eV, it stays there longest from 1.83 eV, and that stretch ends at 2.51 eV. It stays under 1 from the plasmon up to 2.51 eV, which is a clear window of 0.24 eV.", "Between 0.5 and 5 eV, a small sphere of it in water absorbs with its most prominent peak at 2.07 eV, where its cross-section for each volume is 165 μm² per μm³ and ε is −3.4 + 1.3i. The sphere's plasmon needs ε₁ near −3.5 and a small ε₂."]}, "run_times": {"this_property": ["r²SCAN single point with independent-particle optics (4 atoms, 10×10×10 k-mesh, 23 empty bands): 15 s on 4 vCPUs (AMD EPYC)."]}}